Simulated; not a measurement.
{"formula": "Y3Rh2Cu", "space_group": "P-3m1", "property": "relaxed structure and formation energy", "method": {"name": "r²SCAN", "program": "dft", "known_error": "On alloys and other crystals with few anions or none in our tests, it missed measured formation enthalpies by 0.05 eV per atom and volumes by 1.5% on average. Its competing phases and elements may have used any of our builds. Put on one zero, their energies agreed within 0.13 meV per atom in nine of ten, but about one magnetic run in fifty ended in another state."}, "notes": ["A learned potential took the relaxation's first steps, and DFT finished it. No distortion of lower symmetry was looked for, except any that an order of spins or orbitals brings, so the crystal may be unstable against one.", "The hull is built from a list of measured and predicted phases of these elements, in the same method. Most of those were relaxed by a learned potential and then loosely by DFT, which in a few left the potential's cell as it was.", "In our tests the cohesive energies of 22 transition metals missed by 0.4 eV per atom on average, and a compound carries its elements' errors in proportion.", "The states at the Fermi level are averaged over about 0.1 eV.", "A label such as Y1 counts that element's sites, in the structure's order.", "The formation energy is relative to hcp Y (ferromagnetic in r²SCAN, unlike the real metal; the moments lower that metal by about 40 meV per Y atom), fcc Rh and fcc Cu.", "Our list of phases has no other structure of this formula, so none was compared."], "values": {"formation_energy_eV_per_atom": -0.663, "energy_above_hull_meV_per_atom": 17, "cohesive_energy_eV_per_atom": 5.19, "band_gap_eV": 0.0, "states_at_fermi_level_per_eV_per_atom": 0.47, "unenhanced_sommerfeld_coefficient_mJ_per_K2_per_mol_of_atoms": 1.1, "density_g_per_cm3": 7.35, "volume_Å3_per_atom": 20.2, "magnetic_order": "none", "dimensions_of_bonding": 3, "is_polar": false, "nearest_neighbours_Å": {"Y–Rh": 2.95, "Y–Cu": 2.97}, "neighbours": {"Y1": "5 Rh (1 at 2.95, 3 at 2.96 and 1 at 3.01 Å), 3 Cu at 2.97 Å and 6 Y (3 at 3.43 and 3 at 3.45 Å)", "Y2": "7 Rh (4 at 2.96 and 3 at 2.98 Å), 1 Cu at 2.97 Å and 6 Y (3 at 3.41 and 3 at 3.43 Å)", "Y3": "4 Rh at 2.97 Å, 4 Cu (3 at 2.98 and 1 at 3.00 Å) and 6 Y (3 at 3.43 and 3 at 3.45 Å)", "Rh1": "8 Y (2 at 2.95 and 6 at 2.96 Å) and 6 Rh at 3.43 Å", "Rh2": "8 Y (6 at 2.97 and 2 at 3.01 Å) and 6 Cu at 3.45 Å", "Rh3": "8 Y (4 at 2.96, 1 at 2.97 and 3 at 2.98 Å), 3 Cu at 3.42 Å and 3 Rh at 3.43 Å", "Cu": "8 Y (4 at 2.97, 3 at 2.98 and 1 at 3.00 Å) and 6 Rh (3 at 3.42 and 3 at 3.45 Å)"}, "lowest_mixture_of_other_formulas": [{"formula": "Y2RhCu", "space_group": "P2_1/m", "share_of_atoms": 0.667, "formation_energy_eV_per_atom": -0.583, "structure_is_from": "OQMD"}, {"formula": "YRh", "space_group": "Pm-3m", "share_of_atoms": 0.333, "formation_energy_eV_per_atom": -0.874, "structure_is_from": "the Materials Project"}], "energy_above_that_mixture_meV_per_atom": 17}, "structure": {"cell": {"a": 4.847, "c": 11.913}, "sites": [["Y", "2c", 0, 0, 0.2476], ["Y", "2d", "1/3", "2/3", 0.0817], ["Y", "2d", "1/3", "2/3", 0.5835], ["Rh", "1a", 0, 0, 0], ["Rh", "1b", 0, 0, 0.5], ["Rh", "2d", "1/3", "2/3", 0.833], ["Cu", "2d", "1/3", "2/3", 0.3313]], "relaxed_in": "r²SCAN", "before_relaxation": {"source": "a calculated one from the Alexandria database", "space_group": "P-3m1", "cell": {"a": 4.889, "c": 11.977}, "sites": [["Y", "2c", 0, 0, 0.2472], ["Y", "2d", "1/3", "2/3", 0.0813], ["Y", "2d", "1/3", "2/3", 0.5836], ["Rh", "1a", 0, 0, 0], ["Rh", "1b", 0, 0, 0.5], ["Rh", "2d", "1/3", "2/3", 0.8323], ["Cu", "2d", "1/3", "2/3", 0.3319]]}}, "notes_on_the_results": {"notes": ["The relaxed crystal is itself among the listed phases, one from Alexandria.", "No lower state came from starting with parallel or opposed spins."]}, "run_times": {"relaxation_and_ground_state": ["The learned potential PET-MAD, first guess at the structure, which DFT may not use (12 atoms): 14 s on 4 vCPUs (AMD EPYC).", "r²SCAN single point, 11 runs: from 5 s (12 atoms, 144 k-points, light settings) to 69 s (24 atoms, 72 k-points, spin-polarised, light settings) on 4 vCPUs, summing to 4.2 min.", "r²SCAN relaxation (12 atoms, 243 k-points, 4 steps): 30 s on 4 vCPUs (Intel Xeon 6975P-C).", "r²SCAN single point with band energies (12 atoms, 243 k-points, bands at 139 k-points): 25 s on 4 vCPUs (AMD EPYC 9R45).", "Together these used 22 vCPU-minutes."]}}